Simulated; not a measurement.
{"formula": "Ag2CdSiSe2S2", "space_group": "C2", "property": "barrier to an ion's migration", "of": {"ion": "Ag", "charge": 1, "mechanism": "interstitial", "path": "the easiest"}, "method": {"name": "r²SCAN in a supercell, on paths from nudged elastic bands in the learned potential PET-MAD", "program": "The DFT code, with UPET 0.3.1 and ASE 3.30 for the paths", "known_error": "For insulators' own interstitials we have compared only four barriers with measurements, and plain r²SCAN was 0.2 to 0.4 eV too low for F in three fluorites, and 0.06 for Ag in AgBr."}, "notes": ["The barrier is the least energy, above the lowest form of one isolated interstitial, at which the hops that were found join into an endless path. The energy to make the interstitial, its binding to other defects, and zero-point motion are left out.", "The supercell has 48 atoms and repeats every 10.8 Å, with the crystal's lattice held. The interstitial is made by adding Ag⁺, against a uniform background charge, so no polaron goes with it.", "The potential's own figures and the hops' lengths come from structures that the learned potential PET-MAD relaxed and DFT didn't. The potential was trained on r²SCAN, and has no notion of charge.", "The search follows a limited number of forms and hops, and can miss a lower path.", "Fixed settings of the search for hops, unless a run says otherwise: BFGS relaxes the defect's forms to 0.015 eV/Å or for 150 steps, whichever comes first. Each hop is first relaxed halfway along, in up to 5 of the roomiest ways past the atoms in between. Only hops that may bear on a barrier, and a few more, get a band, by one of those ways. Another way gets one only if its middle lies below that band's top, so a lower way can be missed. A band starts with 5 to 9 images between its ends, and has springs of 1 eV/Å² and the improved tangent. FIRE moves it to 0.3 eV/Å or for 25 steps, and then, with its top image climbing and looser limits for the others, to 0.04 eV/Å or for 80 steps. A band that passes a resting place is split there. A top image that hasn't settled is then moved on its own, by BFGS. A hop is given up if its ends relax to other places, if over 0.12 eV/Å is left on its top image, or if an atom jumps over 2.2 Å between images. In a larger cell BFGS relaxes each form and saddle to 0.01 eV/Å or for 110 steps, with a saddle kept from moving along its unstable mode, or along its band if none is found. It counts as lost there if its fastest atom's distance to one of its 4 nearest neighbours changes by over 0.3 Å. Any band still running 120 minutes into the search is stopped, and so is any relaxation at 180 minutes.", "Fixed settings of the denser bands in PET-MAD: up to 12 hops that still have no saddle, and may decide the easiest path or the barrier that was asked for, get such bands from two starts, and keep the lower. Those have 7 to 35 images between their ends, whatever number the run has set, and springs of 5 eV/Å². FIRE moves them whole for up to 250 steps, and only then do their top images climb, by BFGS. They are given up 220 minutes into the search, and in this potential the search's other two limits on time are 180 minutes longer than usual.", "Fixed settings of DFT's correction of a hop: it takes up to 10 quasi-Newton steps, which start from the potential's force constants and move no atom over 0.2 Å. They end once the next is predicted to change the energy by under 0.02 eV, or 0.06 after the last that is allowed, and that change is added. A saddle whose first forces reach 0.15 eV/Å (rms) is also tested by a step off it, if any step is left.", "The remaining notes are on the crystal's structure and ground state.", "r²SCAN puts Cu's and Ag's filled d levels too high, so such a compound's gap is typically 0.6 to 1.1 eV too narrow, and can close."], "caution": "Some of these results are doubtful; see the notes after them.", "values": {"barrier_eV": 0.1, "path_crosses_the_crystal": "along b", "hops_calculated_in_DFT": [{"between": "form B and form C", "atoms_move_by_Å": [1.09, 0.81], "saddle_above_the_lowest_form_eV": 0.05}, {"between": "form B and form B", "atoms_move_in_step": false, "atoms_move_by_Å": [2.53, 2.24], "saddle_above_the_lowest_form_eV": 0.1}, {"between": "form B and form D", "length_Å": 2.83, "saddle_above_the_lowest_form_eV": 0.18}, {"between": "form A and form D", "length_Å": 0.91, "saddle_above_the_lowest_form_eV": 0.18}, {"between": "form C and form C", "atoms_move_in_step": false, "atoms_move_by_Å": [4.15, 1.09, 1.09], "saddle_above_the_lowest_form_eV": 0.2}, {"between": "form B and form D", "atoms_move_by_Å": [2.98, 2.53], "saddle_above_the_lowest_form_eV": 0.2}, {"between": "form B and form A", "atoms_move_by_Å": [3.11, 2.53], "saddle_above_the_lowest_form_eV": 0.22}], "energy_above_the_lowest_form_eV": {"form B": 0.0, "form C": 0.05, "form A": 0.15, "form D": 0.18}, "neighbours_of_the_ion_that_moves_fastest_at_the_saddle": {"at_the_limiting_saddle": "1 S at 2.43 Å and 2 Se at 2.66 to 2.69 Å", "nearest_other_atom_there": "Ag at 2.71 Å", "nearest_S_there_had_they_not_moved": "2.33 Å", "nearest_S_when_it_is_on_its_lattice_site": "2 at 2.52 Å"}, "by_the_learned_potential_alone": {"barrier_without_size_correction_eV": 0.11, "energies_along_the_limiting_hop_without_size_correction_eV": [0.02, 0.11, 0.1, 0.1, 0.08, 0.08, 0.08, 0.07, 0.03]}}, "structure": {"cell": {"a": 13.061, "b": 5.675, "c": 5.685, "beta": 115.06}, "sites": [["Ag", "4c", 0.2498, 0, 0.2875], ["Cd", "2a", 0, 0.5184, 0], ["Si", "2b", 0, 0.0255, 0.5], ["Se", "4c", 0.1207, 0.7959, 0.8344], ["S", "4c", 0.1065, 0.2337, 0.3819]], "relaxed_in": "r²SCAN", "starting_structure": "a calculated one from the Open Quantum Materials Database"}, "ground_state": {"method": "r²SCAN", "program": "dft", "energy_above_hull_meV_per_atom": 33, "magnetic_order": "none"}, "notes_on_the_results": {"notes": ["As the potential relaxes it in this supercell, without DFT, the interstitial can rest in several forms. Form A is at (0.50, 0.00, 0.35), with 1 S at 2.39 Å, 1 Se at 2.49 Å and 1 Cd at 2.76 Å (1 atom of Cd has moved 1.0 Å). Form B, which is 0.01 eV higher, is at (0.33, 0.80, 0.08), with 3 Se at 2.69 to 2.87 Å, 3 S at 2.93 to 3.41 Å, 1 Cd at 3.02 Å, 1 Si at 3.03 Å and 2 Ag at 2.77 Å. Form C, which is 0.05 eV higher, is a pair of Ag atoms 2.76 Å apart, in place of one on a site of Ag. Form D, which is 0.07 eV higher, is at (0.00, 0.54, 0.50), with 2 S at 2.60 Å, 2 Se at 2.64 Å, 2 Si at 2.93 to 3.00 Å and 2 Ag at 2.88 Å.", "The barrier isn't corrected for the strain between the defect and its periodic copies, which is often worth 0.1 eV. The potential's correction, from a cell of 288 atoms (20.5 Å), wasn't applied, since not every form and saddle could be followed into that cell.", "On the potential's interstitial and saddle, r²SCAN found forces of 0.06 eV/Å (rms). Relaxing them in r²SCAN moved atoms by up to 0.16 Å. That took 1 step for the interstitial and 1 step for the saddle.", "Of 40 candidate hops, the potential has a finished band for 33. With no correction for the cell's size, it has the limiting hop's top at 0.11 eV. The lowest hops that this calculation left to the potential are one from form C to form A, in which 2 atoms move, but not in step, by 4.32 and 1.86 Å, with its top at 0.15 eV; one from form B to form B, of 3.45 Å, at 0.18 eV; one from form B to form C, in which 3 atoms move together, by 3.21, 2.53 and 1.86 Å, at 0.18 eV. Those with no finished band include one from form C to form D, in which 3 atoms move, by 3.11, 2.98 and 1.86 Å, whose roughly relaxed middle lies at 0.17 eV.", "By the potential alone, on structures that it relaxed and with its size corrections, joining hops into one network in the (2 0 −1) plane takes no more than its own easiest path.", "No barrier is given for all three directions, since one candidate hop's saddle wasn't reached or wasn't sought, and the learned potential's rough energy halfway along it, 0.17 eV in this supercell, leaves open that this hop gives a lower path, once 0.13 eV is allowed for that energy's error.", "In the supercell the potential has 0.19 eV for the saddle that limits its own easiest path, and on the same structures, with no atom moved, a second potential, PET-OMat, has 0.10 eV."]}, "run_times": {"this_property": ["The learned potential PET-MAD, relaxations and nudged elastic bands for an interstitial's hops, then single points of the smaller cell in PET-OMat (49 atoms, at least 33 paths, minima and saddles relaxed again with 289 atoms): 49 min on 16 vCPUs (AMD EPYC).", "The learned potential PET-MAD, finite-difference Hessian to precondition DFT's steps, 11 runs (49 atoms): 33 to 48 s each on 4 vCPUs (AMD EPYC), summing to 7.5 min.", "r²SCAN single point, 22 runs (49 atoms, 1 k-point, charged cell): 18 to 29 s each on 4 vCPUs (AMD EPYC), summing to 8.6 min.", "Together these used 14 vCPU-hours."]}}